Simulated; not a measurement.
{"formula": "Li6CuCl8", "space_group": "I4/mmm", "property": "electric field gradients and quadrupole couplings", "method": {"name": "r²SCAN+U (U = 3 eV on Cu)", "program": "dft", "known_error": "In our tests on 74 crystals, none a known magnet or with a U, 83 quadrupole couplings lay typically 10% from the measured ones, but small ones can be far off, and in four salts with nearly degenerate d orbitals Fe's Mössbauer splittings were mostly 1.6 to 3 times too large."}, "notes": ["The gradients are for atoms at rest. Vzz is the tensor's principal value of largest size. A coupling is the size of eQVzz/h, for the isotope's tabulated quadrupole moment Q (Stone, IAEA, INDC(NDS)-0833, 2021). A site's number counts its element's sites in the structure's order.", "The gradients are those of the magnetic state, whose order, uneven filling of the orbitals or slight distortion can give a site a gradient or an asymmetry that the structure's symmetry forbids. Where it makes a site's atoms differ, the largest is given. An NQR line leaves out the hyperfine field of that order, which would split it.", "The remaining notes are on the crystal's structure and ground state.", "In our tests on five chlorides and bromides, the gap in r²SCAN with a U was up to 1.5 eV too narrow.", "r²SCAN+U can choose the wrong magnetic order, or give one to a crystal that really has none.", "With a U, an order of the d orbitals can distort a crystal far more than it really does."], "caution": "The crystal's structure or ground state is in some doubt; see the notes after the results.", "structure": {"cell": {"a": 7.135, "c": 10.483}, "sites": [["Li", "4c", 0, 0.5, 0], ["Li", "8f", 0.25, 0.25, 0.25], ["Cu", "2a", 0, 0, 0], ["Cl", "4d", 0, 0.5, 0.25], ["Cl", "4e", 0, 0, 0.2574], ["Cl", "8h", 0.2315, 0.2315, 0]], "relaxed_in": "r²SCAN+U (U = 3 eV on Cu)", "starting_structure": "a calculated one from the Alexandria database"}, "values": {"sites": {"Li1": {"Vzz_1e21_V_per_m2": -0.014, "asymmetry": 0.75, "isotope": "7Li", "quadrupole_coupling_size_MHz": 0.014, "highest_NQR_line_MHz": 0.007}, "Li2": {"Vzz_1e21_V_per_m2": 0.058, "asymmetry": 0.68, "isotope": "7Li", "quadrupole_coupling_size_MHz": 0.056, "highest_NQR_line_MHz": 0.03}, "Cu": {"Vzz_1e21_V_per_m2": -19.0, "asymmetry": 0.0, "Vzz_axis": "along c", "isotope": "63Cu", "quadrupole_coupling_size_MHz": 101, "highest_NQR_line_MHz": 50.5}, "Cl1": {"Vzz_1e21_V_per_m2": 0.45, "asymmetry": 0.0, "isotope": "35Cl", "quadrupole_coupling_size_MHz": 0.895, "highest_NQR_line_MHz": 0.447}, "Cl2": {"Vzz_1e21_V_per_m2": -0.83, "asymmetry": 0.0, "isotope": "35Cl", "quadrupole_coupling_size_MHz": 1.64, "highest_NQR_line_MHz": 0.818}, "Cl3": {"Vzz_1e21_V_per_m2": 8.3, "asymmetry": 0.05, "isotope": "35Cl", "quadrupole_coupling_size_MHz": 16.4, "highest_NQR_line_MHz": 8.2}}}, "ground_state": {"method": "r²SCAN+U", "program": "dft", "energy_above_hull_meV_per_atom": 10, "magnetic_order": "antiferromagnetic"}, "notes_on_the_results": {"notes": ["By Löwdin's projections, Cu's d orbitals hold 9.40 electrons, and dxy + dx²−y² − (dxz + dyz)/2 − dz² is −0.57, with z along the axis of Vzz. These counts move charge from anions to cations, so they compare only between sites with like neighbours, and to about 0.03 electron. A positive imbalance makes Vzz more positive, but uneven p orbitals, which aren't counted, often outweigh it.", "The remaining notes are on the crystal's structure and ground state.", "The crystal's relaxation began in space group Fm-3m with 15 atoms in the primitive cell, and didn't keep that symmetry.", "The electrons with a U may settle in several states, and this is the lowest that a search found in this cell."]}, "run_times": {"this_property": ["r²SCAN+U single point with electric field gradients (30 atoms, 72 k-points, spin-polarised): 29 s on 16 vCPUs (Intel Xeon).", "r²SCAN+U single point (30 atoms, 72 k-points, spin-polarised): 45 s on 16 vCPUs (Intel Xeon).", "Together these used 20 vCPU-minutes."]}}